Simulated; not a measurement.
{"material": "amorphous W₇₆Nb₁₈Zr₆", "family": "amorphous metals", "design": {"base": "W", "second": "Nb", "second_percent": 18, "third": "Zr", "third_percent": 6, "fourth": null, "fourth_percent": 0}, "nominal_atomic_percent": {"Nb": 18.0, "W": 76.0, "Zr": 6.0}, "method": "One cell of this glass, which learned potentials quenched from the melt and DFT then relaxed. One cell's values scatter about the glass's. So fast a quench leaves more disorder than a real glass has, and the composition may really crystallise or unmix. VASP then calculated the cells in r²SCAN at one k-point, without spin. A cell counts as relaxed if no force is over 0.15 eV/Å. For the moduli, our DFT code relaxed the atoms of this cell further, to a tolerance of 0.01 eV/Å, in r²SCAN at one k-point, at VASP's volume and with spin treated as in VASP. Atoms moved by up to 0.38 Å, so the moduli are of a slightly different structure from the other values'. Our DFT code then relaxed the atoms again under each of six strains, at ±1%. A cell gives no moduli if an atom then moves by over 0.15 Å. One k-point is coarse for a metal, so a finer mesh could move the moduli either way. The moduli are Voigt's averages, an upper bound. Neighbours are counted within the mean of their solid-angle shells, and their means are over the atoms. The mean bond length averages each kind of bond's median. The formation energy is from the elements' crystals and molecules, whose runs had their own cutoff and k-meshes, with no correction.", "check_against_measurements": {"summary": "Against measurements on amorphous metals, this method's mean error, and its root-mean-square error in a change, were: density 3% high and 9% (31 cases); Young's modulus 9% low and 17% (58 cases, and 2 with no value). Over amorphous materials of all sorts, they were 1% high and 2% for 50 bond lengths, and 1% high and 13% for 53 coordination numbers. No formation energy or thermal conductivity was compared. Magnetisations were compared almost only for alloys rich in Fe, Co and Ni. The spins start parallel, so a dilute alloy can keep a moment here and really be no ferromagnet, as Co₄₅Y₅₅ did, with 0.12 T. Moduli for which DFT relaxed the atoms under strain, as here, weren't compared with measurements. In those that were, a learned potential proposed how the atoms shift, which relaxes them less fully, and so gives stiffer values. So this record's method is probably further below measured moduli, on average, than that comparison shows.", "properties": {"density": {"bar": "missed, with an error in a change of 9%, against a bar of 5.5% and 80% for predicting no change", "least_change_taken_as_resolved": "10%"}, "Young's modulus": {"bar": "unchecked", "least_change_taken_as_resolved": "22%"}}}, "atoms_in_the_cell": {"Nb": 18, "W": 76, "Zr": 6}, "density_g_per_cm3": 15.501, "youngs_modulus_gpa": 138.913, "mean_coordination": 12.8, "mean_bond_length_angstrom": 2.923, "formation_energy_ev_per_atom": 0.365, "bulk_modulus_gpa": 230.379, "shear_modulus_gpa": 49.629, "failures": [], "structure_from_the_learned_potential": {"cubic_cell_side_angstrom": 12.004, "positions_angstrom": {"Nb": [[10.882, 3.619, 9.194], [9.304, 7.383, 3.615], [8.703, 1.243, 9.631], [7.305, 5.41, 2.975], [7.295, 4.794, 0.461], [11.448, 6.533, 8.968], [11.26, 0.598, 10.276], [11.123, 7.921, 0.319], [1.754, 7.107, 10.737], [4.315, 5.915, 5.955], [1.655, 2.021, 8.964], [0.045, 11.605, 6.002], [4.098, 11.778, 9.606], [3.747, 4.111, 8.142], [9.3, 11.388, 5.473], [11.996, 3.791, 2.034], [1.977, 7.193, 4.729], [11.417, 10.835, 0.698]], "W": [[9.896, 4.682, 4.044], [8.919, 5.99, 8.211], [1.812, 4.66, 9.76], [5.008, 8.501, 4.787], [3.955, 1.403, 7.415], [9.83, 5.504, 1.485], [8.232, 3.292, 7.61], [2.649, 4.527, 3.124], [1.229, 1.858, 3.707], [6.546, 7.895, 7.368], [5.988, 2.374, 9.08], [3.694, 2.365, 10.722], [2.271, 9.84, 4.88], [7.706, 8.885, 5.151], [1.146, 4.577, 7.206], [1.931, 6.842, 1.577], [2.639, 4.677, 0.3], [9.914, 3.205, 11.673], [4.654, 11.129, 3.217], [3.17, 3.145, 5.468], [7.618, 10.35, 8.536], [7.218, 0.701, 7.2], [1.886, 6.925, 7.867], [0.789, 2.139, 6.495], [4.815, 3.635, 1.343], [9.636, 8.491, 7.045], [0.628, 9.019, 2.617], [4.531, 0.715, 0.72], [6.62, 1.807, 2.539], [6.482, 11.874, 10.586], [11.977, 5.348, 11.713], [4.399, 10.211, 0.217], [6.737, 2.252, 11.802], [6.93, 9.311, 11.639], [6.323, 5.211, 8.139], [6.844, 6.766, 10.255], [2.769, 0.316, 5.155], [4.559, 6.41, 3.105], [10.739, 2.012, 4.4], [9.215, 0.412, 2.907], [11.18, 8.944, 4.802], [0.668, 2.749, 11.343], [0.544, 4.355, 4.716], [0.587, 8.968, 7.007], [11.61, 1.305, 1.386], [11.721, 11.392, 3.467], [3.455, 8.859, 2.505], [5.393, 3.936, 4.024], [9.198, 10.538, 10.988], [5.83, 3.32, 6.492], [3.58, 8.605, 7.103], [4.297, 6.734, 9.046], [11.868, 6.439, 3.011], [2.301, 2.182, 1.197], [6.862, 11.41, 1.317], [5.084, 4.646, 10.661], [8.973, 0.718, 0.347], [2.178, 11.506, 2.114], [8.146, 7.399, 0.758], [6.295, 8.716, 2.417], [1.851, 9.324, 0.235], [11.2, 6.54, 5.941], [10.081, 10.953, 8.069], [9.107, 2.931, 2.134], [7.901, 4.052, 10.036], [7.036, 11.251, 4.172], [9.526, 5.929, 10.856], [3.838, 1.803, 3.13], [8.953, 8.327, 9.692], [1.759, 11.948, 11.333], [5.398, 9.195, 9.469], [5.478, 1.22, 5.054], [10.46, 4.101, 6.528], [8.121, 2.532, 4.956], [2.819, 9.267, 9.749], [10.186, 1.508, 7.155]], "Zr": [[5.083, 10.754, 6.533], [1.867, 11.315, 7.942], [11.906, 9.523, 9.839], [9.129, 9.791, 2.251], [4.582, 7.342, 0.149], [7.706, 5.752, 5.679]]}}, "structure_relaxed_by_dft": {"cubic_cell_side_angstrom": 12.015, "positions_angstrom": {"Nb": [[10.864, 3.575, 9.17], [9.446, 7.484, 3.589], [8.714, 1.241, 9.621], [7.256, 5.614, 2.884], [7.301, 4.753, 0.453], [11.482, 6.481, 8.889], [11.24, 0.538, 10.179], [11.177, 7.907, 0.338], [1.937, 7.012, 10.772], [4.285, 5.939, 5.999], [1.627, 2.026, 8.975], [0.043, 11.643, 5.967], [3.993, 11.833, 9.772], [3.788, 4.103, 8.215], [9.305, 11.431, 5.452], [11.987, 3.788, 2.043], [1.96, 7.157, 4.784], [11.445, 10.838, 0.645]], "W": [[9.922, 4.731, 4.082], [8.911, 5.975, 8.24], [1.765, 4.613, 9.753], [4.973, 8.529, 4.878], [3.992, 1.429, 7.463], [9.832, 5.503, 1.505], [8.242, 3.324, 7.569], [2.683, 4.492, 3.082], [1.25, 1.842, 3.716], [6.464, 7.92, 7.355], [6.004, 2.353, 9.062], [3.659, 2.405, 10.729], [2.216, 9.845, 4.919], [7.717, 8.919, 5.043], [1.223, 4.579, 7.183], [1.976, 6.831, 1.636], [2.543, 4.619, 0.262], [9.907, 3.177, 11.673], [4.628, 11.111, 3.277], [3.197, 3.145, 5.463], [7.709, 10.289, 8.453], [7.29, 0.776, 7.186], [1.97, 6.938, 7.897], [0.83, 2.149, 6.495], [4.772, 3.614, 1.339], [9.563, 8.438, 7.066], [0.559, 9.03, 2.684], [4.532, 0.674, 0.672], [6.604, 1.799, 2.466], [6.518, 11.811, 10.399], [11.932, 5.336, 11.676], [4.41, 10.163, 0.286], [6.623, 2.199, 11.754], [6.912, 9.27, 11.642], [6.333, 5.249, 8.151], [6.879, 6.786, 10.29], [2.819, 0.342, 5.185], [4.496, 6.453, 3.292], [10.761, 2.068, 4.392], [9.188, 0.463, 2.887], [11.109, 9.053, 4.889], [0.604, 2.705, 11.336], [0.613, 4.376, 4.707], [0.581, 8.948, 7.018], [11.569, 1.305, 1.37], [11.732, 11.459, 3.421], [3.418, 8.88, 2.592], [5.436, 3.963, 3.975], [9.142, 10.555, 10.967], [5.833, 3.354, 6.461], [3.56, 8.705, 7.114], [4.334, 6.746, 9.085], [11.883, 6.436, 2.994], [2.279, 2.137, 1.175], [6.799, 11.394, 1.291], [5.066, 4.681, 10.698], [8.945, 0.711, 0.326], [2.182, 11.474, 2.104], [8.155, 7.422, 0.813], [6.481, 8.559, 2.629], [1.854, 9.257, 0.283], [11.254, 6.602, 5.976], [10.186, 10.91, 8.038], [9.089, 2.973, 2.138], [7.898, 4.045, 10.051], [7.047, 11.276, 4.142], [9.515, 5.939, 10.889], [3.866, 1.784, 3.104], [9.015, 8.317, 9.707], [1.696, 11.903, 11.333], [5.403, 9.239, 9.489], [5.538, 1.235, 5.04], [10.527, 4.148, 6.54], [8.181, 2.642, 4.907], [2.786, 9.288, 9.733], [10.243, 1.522, 7.124]], "Zr": [[5.119, 10.841, 6.696], [1.821, 11.333, 7.958], [11.894, 9.453, 9.845], [9.165, 9.864, 2.221], [4.715, 7.271, 0.342], [7.705, 5.902, 5.628]]}}, "run_times": ["tight r²SCAN relaxation in our DFT code, 5 runs (100 atoms): 37 to 64 s each on 16 vCPUs (AMD EPYC).", "r²SCAN relaxations in our DFT code at a strain of each sign, 16 runs (100 atoms): 55 to 147 s each on 16 vCPUs (AMD EPYC, Intel Xeon)."]}